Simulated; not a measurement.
{"material": "Ga on InAlP₂(001)", "family": "semiconductors under one contact", "design": {"semiconductor": "InAlP2", "face": "(001)", "contact": "Ga"}, "name": "Ga on InAlP₂(001)", "semiconductor": "InAlP2", "semiconductor_face": "(001)", "contact": "Ga", "contact_structure": "α-gallium", "contact_space_group": "Cmce", "spin": "none, so any magnetic order is left out", "terminating_element": null, "segregated_element": null, "method": "Periodic cells of alternating semiconductor and contact, each with two interfaces and its own orientation of the contact, which takes the strain. The learned potential PET-MAD chose each cell's endings and arrangement. Our DFT code then relaxed all but the semiconductor's middle in r²SCAN (PAW, 480 eV). A barrier joins r²SCAN's Fermi level to the bulk's HSE06 band edges through the electrostatic potential in that middle, with spin–orbit coupling in the valence edge. It and the interface energy are means of the cell's two interfaces. The interface energy is against the bulk semiconductor and the strained contact, whose strain energy is the learned potential's, at the chemical potentials given, which are in the middle of any range that is left free, and against the pure element for any added atoms. That with no reservoir has each cell at the potentials that favour it least, of those that the two crystals allow with the difference between the two mixed elements held as given. A relaxation has settled once its forces are under 0.12 eV/Å and the next step promises under 0.03 eV, or once they are under 0.35 eV/Å and two steps have gained under 0.03 eV.", "check_against_measurements": {"summary": "The calculated electron barriers were compared with 84 published values, for cleanly laid metals and a few silicides on 16 semiconductors, and their difference between two semiconductors under one contact was 0.42 eV off (root mean square), or 0.38 eV without two partly finished cases. Diamond, SiC, GaN and ZnO were then set aside, as their barriers had been 0.6 to 1.2 eV off in separate checks of changing the contact, and on the other eleven it was 0.30 eV off, against 0.58 eV for predicting none, with barriers that were 0.16 eV too low on average, and nearly 0.4 eV on ZnS, ZnTe and CdTe. The difference between two contacts on one III–V crystal was worse than predicting none, and so was that between two nitrides or other such compounds on Si or Ge. On Ge, counting a later comparison, six of the seven contacts that were calculated under 0.35 eV measure 0.49 to 0.60. The ordered alloys, InAs, GaSb, AlSb, AlP, BP, BAs, BeTe, CdSe, the polar faces of CdS, compound contacts on any of these but Si and Ge, hole barriers, interface energies and the effect of changing the face are unchecked.", "properties": {"electron barrier": {"bar": "missed, with an error in a change of 0.42 eV, against a bar of 0.40 and 1.50 for predicting no change, once two partly finished cases are counted", "least_change_taken_as_resolved": "0.45 eV"}}, "failed": {"a barrier's change between two contacts on one III–V crystal": "an error in a change of 0.22 eV, against a bar of 0.40 and 0.17 for predicting no change", "a barrier's change between two nitrides or other such compounds on Si or Ge": "an error in a change of 0.36 eV, against a bar of 0.40 and 0.26 for predicting no change"}}, "notes": ["every interface is clean and at 0 K; the search lets the outer 3 to 4 Å of each crystal mix, which for a reactive metal can take up most or all of the contact, as that may be only 11 Å thick", "the search is short and can miss the lowest arrangement, and the barriers have no image lowering or band bending", "the k-mesh is shifted to leave out the zone's centre, so states at a band's very edge aren't sampled; a negative barrier means that the Fermi level lies in the band, and its size is rough", "VASP supplied the band edges' small steps from the k-mesh to the true extrema, and the spin–orbit shift", "the two mixed elements' chemical potentials differ as the energies of formation of InP and AlP do, or as nearly as the contact allows", "InAlP₂ is an ordered crystal, which stands for the alloy with equal parts"], "caution": "Some of these results are doubtful; see the notes after them.", "electron_barrier_eV": 1.09, "hole_barrier_eV": 1.14, "hse06_band_gap_eV": 2.23, "interface_energy_J_per_m2": 0.43, "interface_energy_with_no_reservoir_J_per_m2": 0.69, "values_are": "means over the cells", "cells_without_a_result": 0, "barrier_standard_error_eV": 0.1, "barrier_standard_error_is": "from the 0.14 eV by which such a contact's cells usually scatter", "chemical_potentials_against_the_elements_eV": {"In": -0.36, "Al": -1.1, "P": -0.36, "Ga": 0.0}, "cells": [{"contact_face": "(110)", "contact_strains_percent": [1.8, -0.9], "area_angstrom2": 80.5, "formula": "Al20Ga62In20P47", "electron_barrier_eV": 1.08, "hole_barrier_eV": 1.15, "interface_energy_J_per_m2": 0.43, "k_mesh": [4, 4, 1], "largest_force_eV_per_angstrom": 0.054, "relaxation_settled": true, "thickest_mixed_layer_angstrom": 1.5, "contact_atoms": 62, "contact_atoms_over_3.6_angstrom_from_the_semiconductors": 47, "structure_from_the_learned_potential": {"lattice_angstrom": [[4.012, 8.024, 0.0], [-8.024, 4.012, 0.0], [-2.312, -2.22, 40.156]], "species": ["Ga", "Ga", "Ga", "Ga", "Ga", "Ga", "Ga", "Ga", "Ga", "P", "Ga", "Ga", "Ga", "Ga", "Ga", "P", "P", "P", "P", "P", "In", "In", "In", "In", "In", "P", "P", "P", "P", "P", "Al", "Al", "Al", "Al", "Al", "P", "P", "P", "P", "P", "In", "In", "In", "In", "In", "P", "P", "P", "P", "P", "Al", "Al", "Al", "Al", "Al", "P", "P", "P", "P", "P", "In", "In", "In", "In", "In", "P", "P", "P", "P", "P", "Al", "Al", "Al", "Al", "Al", "P", "P", "P", "P", "P", "In", "In", "In", "In", "In", "P", "P", "P", "P", "P", "Al", "Al", "Al", "Al", "Al", "P", "P", "P", "P", "P", "Ga", "Ga", "Ga", "Ga", "Ga", "P", "Ga", "Ga", "Ga", "Ga", "Ga", "Ga", "Ga", "Ga", "Ga", "Ga", "Ga", "Ga", "Ga", "Ga", "Ga", "Ga", "Ga", "Ga", "Ga", "Ga", "Ga", "Ga", "Ga", "Ga", "Ga", "Ga", "Ga", "Ga", "Ga", "Ga", "Ga", "Ga", "Ga", "Ga", "Ga", "Ga", "Ga", "Ga", "Ga", "Ga", "Ga", "Ga", "Ga"], "cartesian_positions_angstrom": [[-6.912, 5.598, -15.896], [2.567, 5.821, -15.5], [-1.103, 7.656, -15.45], [-2.094, 2.68, -15.305], [-4.084, 5.192, -14.795], [-3.634, 7.741, -15.053], [0.331, 5.878, -14.352], [-0.513, 10.22, -14.291], [-3.142, 10.253, -14.289], [-0.203, 1.969, -13.978], [-0.044, 8.068, -12.88], [-4.028, 4.048, -12.586], [0.047, 4.012, -12.798], [3.992, 7.984, -12.704], [-3.98, 8.136, -12.63], [-1.957, 4.026, -11.42], [-6.049, 4.068, -11.323], [1.945, 8.003, -11.478], [-6.004, 8.009, -11.419], [-1.968, 8.021, -11.401], [-2.003, 1.989, -9.894], [-2.004, 10.038, -9.827], [-1.994, 6.013, -9.836], [-6.003, 6.057, -9.78], [1.983, 6.03, -9.875], [-0.023, 2.017, -8.293], [-4.032, 10.035, -8.308], [-3.992, 2.007, -8.305], [0.009, 6.016, -8.286], [-3.985, 6.03, -8.268], [0.0, 0.004, -6.998], [0.011, 8.03, -6.994], [-4.005, 8.042, -6.982], [-0.005, 4.016, -6.983], [-4.005, 4.009, -6.989], [-6.017, 4.009, -5.706], [2.007, 4.01, -5.7], [2.012, 8.023, -5.698], [-2.006, 4.013, -5.693], [-1.995, 8.028, -5.7], [-2.006, 10.03, -4.14], [-6.018, 6.018, -4.14], [2.006, 6.018, -4.14], [-2.006, 2.006, -4.14], [-2.006, 6.018, -4.14], [0.0, 10.03, -2.588], [-4.012, 6.018, -2.588], [-4.012, 10.03, -2.588], [0.0, 2.006, -2.588], [0.0, 6.018, -2.588], [-4.012, 4.012, -1.294], [-4.012, 8.024, -1.294], [0.0, 0.0, -1.294], [0.0, 4.012, -1.294], [0.0, 8.024, -1.294], [-6.018, 4.012, 0.0], [2.006, 4.012, 0.0], [2.006, 8.024, 0.0], [-2.006, 4.012, 0.0], [-2.006, 8.024, 0.0], [-2.006, 10.03, 1.552], [-6.018, 6.018, 1.552], [2.006, 6.018, 1.552], [-2.006, 2.006, 1.552], [-2.006, 6.018, 1.552], [0.0, 10.03, 3.104], [-4.012, 6.018, 3.104], [-4.012, 10.03, 3.104], [0.0, 2.006, 3.104], [0.0, 6.018, 3.104], [-4.012, 4.012, 4.398], [-4.012, 8.024, 4.398], [0.0, 0.0, 4.398], [0.0, 4.012, 4.398], [0.0, 8.024, 4.398], [-6.017, 4.015, 5.694], [2.007, 4.01, 5.698], [2.006, 8.018, 5.7], [-2.007, 3.998, 5.694], [-2.005, 8.015, 5.693], [1.997, 6.013, 7.258], [-2.0, 10.029, 7.233], [-6.015, 6.02, 7.254], [-1.999, 1.997, 7.258], [-2.027, 6.006, 7.242], [-3.998, 10.013, 8.792], [-4.015, 2.006, 8.802], [-0.027, 5.987, 8.799], [-4.017, 6.009, 8.826], [0.01, 2.008, 8.824], [-4.018, 8.025, 10.107], [-0.02, 4.008, 10.136], [-0.038, 8.006, 10.06], [-3.979, 12.015, 10.084], [-3.996, 4.0, 10.121], [-2.018, 8.019, 11.419], [1.998, 4.036, 11.435], [1.988, 7.988, 11.291], [-2.012, 3.997, 11.491], [-5.989, 3.967, 11.436], [-5.965, 6.017, 12.707], [-2.069, 1.892, 12.695], [-2.01, 6.05, 12.791], [1.992, 6.087, 12.747], [-1.98, 9.986, 12.826], [-4.021, 6.044, 14.12], [0.008, 6.26, 14.37], [-4.012, 10.115, 14.272], [0.044, 1.722, 14.134], [-0.026, 9.685, 14.362], [-4.249, 3.99, 15.337], [-1.848, 2.598, 15.634], [2.104, 7.918, 15.096], [-4.789, 7.885, 15.554], [-6.876, 3.994, 15.764], [0.577, 4.036, 15.4], [-2.042, 6.473, 15.911], [-0.416, 8.462, 16.565], [-4.505, 10.246, 16.922], [-2.525, 4.496, 17.342], [-6.652, 6.307, 17.09], [0.954, 6.264, 17.193], [-2.969, 8.24, 17.656], [-1.052, 2.43, 18.158], [-5.067, 4.347, 17.842], [-0.472, 4.996, 18.904], [-4.658, 6.828, 18.871], [1.248, 8.695, 18.699], [-2.735, 10.818, 18.818], [0.881, 2.849, 19.84], [-3.188, 4.798, 19.91], [2.78, 6.866, 19.66], [-1.17, 8.871, 19.571], [-1.4, 6.669, 20.734], [-5.388, 8.66, 20.852], [-3.457, 2.502, 20.907], [-7.388, 4.554, 20.833], [0.002, 4.596, 21.71], [-3.953, 6.703, 21.583], [2.144, 8.612, 21.646], [-2.007, 10.356, 21.652], [-1.673, 3.069, 22.862], [-5.287, 4.767, 22.506], [0.413, 7.075, 22.685], [-3.463, 9.428, 23.554], [0.171, 1.244, 23.392], [-4.068, 2.828, 23.882], [1.975, 5.067, 23.401], [-2.13, 7.125, 23.401]]}, "structure_relaxed_in_r2scan": {"lattice_angstrom": [[4.012, 8.024, 0.0], [-8.024, 4.012, 0.0], [-2.383, -2.11, 40.294]], "species": ["Ga", "Ga", "Ga", "Ga", "Ga", "Ga", "Ga", "Ga", "Ga", "P", "Ga", "Ga", "Ga", "Ga", "Ga", "P", "P", "P", "P", "P", "In", "In", "In", "In", "In", "P", "P", "P", "P", "P", "Al", "Al", "Al", "Al", "Al", "P", "P", "P", "P", "P", "In", "In", "In", "In", "In", "P", "P", "P", "P", "P", "Al", "Al", "Al", "Al", "Al", "P", "P", "P", "P", "P", "In", "In", "In", "In", "In", "P", "P", "P", "P", "P", "Al", "Al", "Al", "Al", "Al", "P", "P", "P", "P", "P", "In", "In", "In", "In", "In", "P", "P", "P", "P", "P", "Al", "Al", "Al", "Al", "Al", "P", "P", "P", "P", "P", "Ga", "Ga", "Ga", "Ga", "Ga", "P", "Ga", "Ga", "Ga", "Ga", "Ga", "Ga", "Ga", "Ga", "Ga", "Ga", "Ga", "Ga", "Ga", "Ga", "Ga", "Ga", "Ga", "Ga", "Ga", "Ga", "Ga", "Ga", "Ga", "Ga", "Ga", "Ga", "Ga", "Ga", "Ga", "Ga", "Ga", "Ga", "Ga", "Ga", "Ga", "Ga", "Ga", "Ga", "Ga", "Ga", "Ga", "Ga", "Ga"], "cartesian_positions_angstrom": [[-6.835, 5.546, -15.882], [2.527, 5.743, -15.547], [-1.195, 7.671, -15.456], [-2.03, 2.666, -15.362], [-4.041, 4.941, -14.944], [-3.71, 7.537, -14.993], [0.345, 5.972, -14.345], [-0.503, 10.165, -14.334], [-3.138, 10.206, -14.316], [-0.178, 1.985, -14.002], [-0.036, 8.12, -12.816], [-4.037, 3.985, -12.601], [0.05, 4.04, -12.824], [3.985, 7.991, -12.718], [-3.984, 8.21, -12.612], [-1.967, 4.026, -11.44], [-6.05, 4.076, -11.343], [1.962, 8.015, -11.452], [-6.01, 8.034, -11.413], [-1.973, 8.041, -11.377], [-1.994, 2.007, -9.885], [-2.01, 10.061, -9.82], [-2.004, 6.009, -9.843], [-5.999, 6.068, -9.794], [1.985, 6.038, -9.857], [-0.011, 2.021, -8.289], [-4.032, 10.041, -8.291], [-3.993, 2.017, -8.302], [-0.002, 6.021, -8.286], [-3.99, 6.031, -8.268], [-0.003, 0.01, -6.994], [0.002, 8.035, -6.998], [-4.008, 8.04, -6.983], [-0.005, 4.018, -6.986], [-4.007, 4.013, -6.989], [-6.018, 4.012, -5.698], [2.005, 4.012, -5.694], [2.005, 8.026, -5.695], [-2.006, 4.014, -5.688], [-2.0, 8.029, -5.694], [-2.006, 10.03, -4.14], [-6.018, 6.018, -4.14], [2.006, 6.018, -4.14], [-2.006, 2.006, -4.14], [-2.006, 6.018, -4.14], [0.0, 10.03, -2.588], [-4.012, 6.018, -2.588], [-4.012, 10.03, -2.588], [0.0, 2.006, -2.588], [0.0, 6.018, -2.588], [-4.012, 4.012, -1.294], [-4.012, 8.024, -1.294], [0.0, 0.0, -1.294], [0.0, 4.012, -1.294], [0.0, 8.024, -1.294], [-6.018, 4.012, 0.0], [2.006, 4.012, 0.0], [2.006, 8.024, 0.0], [-2.006, 4.012, 0.0], [-2.006, 8.024, 0.0], [-2.006, 10.03, 1.552], [-6.018, 6.018, 1.552], [2.006, 6.018, 1.552], [-2.006, 2.006, 1.552], [-2.006, 6.018, 1.552], [0.0, 10.03, 3.104], [-4.012, 6.018, 3.104], [-4.012, 10.03, 3.104], [0.0, 2.006, 3.104], [0.0, 6.018, 3.104], [-4.012, 4.012, 4.398], [-4.012, 8.024, 4.398], [0.0, 0.0, 4.398], [0.0, 4.012, 4.398], [0.0, 8.024, 4.398], [-6.019, 4.02, 5.69], [2.006, 4.01, 5.694], [2.006, 8.023, 5.694], [-2.007, 4.007, 5.695], [-2.005, 8.021, 5.693], [2.001, 6.016, 7.246], [-1.994, 10.036, 7.234], [-6.022, 6.02, 7.252], [-1.995, 2.001, 7.251], [-2.019, 6.014, 7.246], [-4.002, 10.035, 8.776], [-4.004, 2.009, 8.793], [-0.012, 6.005, 8.792], [-4.021, 6.019, 8.807], [0.005, 2.019, 8.819], [-4.024, 8.042, 10.08], [-0.008, 4.023, 10.126], [-0.025, 8.016, 10.067], [-3.985, 12.029, 10.081], [-3.989, 4.009, 10.101], [-2.03, 8.024, 11.386], [2.011, 4.073, 11.419], [1.998, 8.014, 11.334], [-2.005, 4.025, 11.471], [-5.985, 3.977, 11.399], [-5.965, 6.035, 12.641], [-2.043, 1.95, 12.698], [-2.031, 6.072, 12.782], [1.957, 6.104, 12.782], [-2.015, 9.998, 12.767], [-4.048, 6.008, 14.091], [-0.023, 6.307, 14.402], [-4.016, 10.025, 14.259], [0.13, 1.791, 14.117], [-0.103, 9.653, 14.3], [-4.286, 3.967, 15.317], [-1.915, 2.571, 15.376], [2.116, 7.875, 15.201], [-4.686, 7.8, 15.613], [-6.885, 3.975, 15.715], [0.587, 4.044, 15.45], [-2.063, 6.426, 15.99], [-0.337, 8.395, 16.495], [-4.455, 10.155, 16.896], [-2.53, 4.356, 17.28], [-6.573, 6.293, 17.092], [1.032, 6.191, 17.292], [-2.949, 8.131, 17.753], [-0.976, 2.321, 17.975], [-5.069, 4.273, 17.828], [-0.578, 4.946, 18.89], [-4.743, 6.853, 18.945], [1.276, 8.67, 18.687], [-2.744, 10.755, 18.822], [0.814, 2.928, 19.849], [-3.281, 4.817, 19.867], [2.779, 6.819, 19.743], [-1.162, 8.792, 19.607], [-1.354, 6.614, 20.811], [-5.301, 8.678, 21.055], [-3.381, 2.508, 20.829], [-7.367, 4.615, 20.833], [0.119, 4.629, 21.776], [-3.926, 6.628, 21.638], [2.154, 8.606, 21.63], [-1.978, 10.42, 21.573], [-1.673, 3.108, 22.773], [-5.366, 4.812, 22.629], [0.367, 7.18, 22.766], [-3.524, 9.449, 23.403], [0.126, 1.295, 23.452], [-3.992, 2.905, 23.913], [1.917, 5.163, 23.589], [-2.171, 7.191, 23.508]]}}, {"contact_face": "(010)", "contact_strains_percent": [0.4, -0.9], "area_angstrom2": 80.5, "formula": "Al20Ga61In20P47", "electron_barrier_eV": 1.1, "hole_barrier_eV": 1.13, "interface_energy_J_per_m2": 0.44, "rough_electron_barriers_at_the_semiconductors_upper_and_lower_faces_from_the_field_in_its_middle_eV": [1.01, 1.19], "k_mesh": [4, 4, 1], "largest_force_eV_per_angstrom": 0.07, "relaxation_settled": true, "thickest_mixed_layer_angstrom": 1.3, "contact_atoms": 61, "contact_atoms_over_3.6_angstrom_from_the_semiconductors": 46, "structure_from_the_learned_potential": {"lattice_angstrom": [[4.012, 8.024, 0.0], [-8.024, 4.012, 0.0], [0.9, 1.383, 39.75]], "species": ["Ga", "Ga", "Ga", "Ga", "Ga", "Ga", "Ga", "Ga", "Ga", "P", "Ga", "Ga", "Ga", "Ga", "Ga", "P", "P", "P", "P", "P", "In", "In", "In", "In", "In", "P", "P", "P", "P", "P", "Al", "Al", "Al", "Al", "Al", "P", "P", "P", "P", "P", "In", "In", "In", "In", "In", "P", "P", "P", "P", "P", "Al", "Al", "Al", "Al", "Al", "P", "P", "P", "P", "P", "In", "In", "In", "In", "In", "P", "P", "P", "P", "P", "Al", "Al", "Al", "Al", "Al", "P", "P", "P", "P", "P", "In", "In", "In", "In", "In", "P", "P", "P", "P", "P", "Al", "Al", "Al", "Al", "Al", "P", "P", "P", "P", "P", "Ga", "Ga", "Ga", "Ga", "Ga", "P", "Ga", "Ga", "Ga", "Ga", "Ga", "Ga", "Ga", "Ga", "Ga", "Ga", "Ga", "Ga", "Ga", "Ga", "Ga", "Ga", "Ga", "Ga", "Ga", "Ga", "Ga", "Ga", "Ga", "Ga", "Ga", "Ga", "Ga", "Ga", "Ga", "Ga", "Ga", "Ga", "Ga", "Ga", "Ga", "Ga", "Ga", "Ga", "Ga", "Ga", "Ga", "Ga"], "cartesian_positions_angstrom": [[-2.24, 10.514, -15.388], [-5.983, 5.028, -15.178], [2.089, 8.764, -15.56], [-1.928, 4.001, -14.797], [2.05, 5.972, -15.398], [-0.089, 6.055, -14.256], [0.099, 10.04, -14.391], [-0.138, 2.008, -14.163], [-3.816, 6.031, -14.272], [-4.065, 10.016, -14.006], [-0.041, 4.056, -12.664], [-0.009, 8.028, -12.758], [-3.978, 8.006, -12.773], [-3.932, 3.991, -12.719], [3.985, 7.978, -12.697], [-6.004, 8.031, -11.452], [-5.988, 3.999, -11.447], [1.978, 8.043, -11.39], [-1.996, 4.016, -11.302], [-2.0, 8.071, -11.411], [2.001, 6.014, -9.865], [-6.012, 6.019, -9.893], [-2.004, 1.993, -9.798], [-2.005, 10.056, -9.843], [-2.005, 6.074, -9.836], [-4.025, 6.034, -8.3], [0.031, 2.002, -8.291], [-4.018, 10.039, -8.296], [0.007, 6.027, -8.287], [-4.023, 2.008, -8.269], [-4.016, 8.033, -6.996], [0.003, 8.025, -6.98], [-4.003, 12.039, -6.99], [0.007, 4.016, -6.997], [-4.007, 4.027, -6.994], [-6.01, 4.011, -5.694], [2.008, 4.014, -5.695], [2.014, 8.025, -5.695], [-2.0, 4.012, -5.701], [-2.01, 8.021, -5.697], [-2.006, 10.03, -4.14], [-6.018, 6.018, -4.14], [2.006, 6.018, -4.14], [-2.006, 2.006, -4.14], [-2.006, 6.018, -4.14], [0.0, 10.03, -2.588], [-4.012, 6.018, -2.588], [-4.012, 10.03, -2.588], [0.0, 2.006, -2.588], [0.0, 6.018, -2.588], [-4.012, 4.012, -1.294], [-4.012, 8.024, -1.294], [0.0, 0.0, -1.294], [0.0, 4.012, -1.294], [0.0, 8.024, -1.294], [-6.018, 4.012, 0.0], [2.006, 4.012, 0.0], [2.006, 8.024, 0.0], [-2.006, 4.012, 0.0], [-2.006, 8.024, 0.0], [-2.006, 10.03, 1.552], [-6.018, 6.018, 1.552], [2.006, 6.018, 1.552], [-2.006, 2.006, 1.552], [-2.006, 6.018, 1.552], [0.0, 10.03, 3.104], [-4.012, 6.018, 3.104], [-4.012, 10.03, 3.104], [0.0, 2.006, 3.104], [0.0, 6.018, 3.104], [-4.012, 4.012, 4.398], [-4.012, 8.024, 4.398], [0.0, 0.0, 4.398], [0.0, 4.012, 4.398], [0.0, 8.024, 4.398], [-6.017, 4.011, 5.696], [2.006, 4.007, 5.698], [2.006, 8.01, 5.694], [-2.004, 4.008, 5.696], [-2.007, 8.016, 5.698], [-1.999, 1.996, 7.236], [-2.01, 10.028, 7.243], [-6.016, 6.015, 7.251], [-2.012, 6.012, 7.251], [1.99, 6.009, 7.254], [0.008, 10.002, 8.784], [-4.014, 6.01, 8.814], [-4.019, 10.047, 8.8], [-0.0, 1.994, 8.811], [-0.012, 5.99, 8.824], [-4.012, 3.976, 10.074], [0.0, 8.008, 10.099], [-4.0, 8.042, 10.083], [0.003, 0.003, 10.119], [-0.016, 3.982, 10.124], [-2.002, 8.047, 11.395], [-5.993, 3.925, 11.411], [2.002, 8.01, 11.44], [-2.045, 3.973, 11.446], [-6.005, 8.044, 11.4], [-2.054, 6.034, 12.688], [-5.832, 5.985, 12.543], [-2.013, 9.971, 12.871], [-2.292, 1.967, 12.744], [2.008, 6.021, 12.828], [-0.052, 6.034, 13.986], [-4.061, 10.023, 14.353], [-0.159, 9.846, 14.523], [-3.899, 6.204, 14.381], [-6.616, 5.993, 14.82], [-1.352, 2.107, 15.07], [0.24, 4.184, 15.336], [-0.39, 7.65, 15.709], [-3.592, 4.056, 15.626], [-5.138, 8.064, 15.836], [-7.909, 4.025, 15.808], [-2.716, 7.032, 16.597], [0.892, 4.882, 17.731], [-5.068, 2.331, 17.013], [-1.576, 1.092, 17.496], [-5.56, 5.031, 16.995], [-1.553, 3.803, 17.228], [-3.491, 9.674, 17.119], [0.653, 7.424, 18.098], [-3.087, 5.495, 18.677], [0.025, 2.689, 19.106], [-1.726, 8.149, 18.887], [3.141, 5.791, 19.282], [-0.748, 5.609, 19.803], [-5.395, 7.081, 18.532], [-3.4, 2.524, 18.858], [-7.426, 4.141, 18.534], [-4.202, 4.446, 20.732], [-0.472, 3.299, 21.472], [-2.505, 8.738, 21.233], [1.424, 7.23, 20.624], [-6.628, 3.337, 20.77], [-2.756, 1.757, 21.142], [-4.802, 7.34, 21.047], [-0.12, 6.015, 22.337], [-4.803, 2.22, 22.595], [-0.629, 0.52, 22.074], [-2.978, 6.618, 22.864], [1.404, 4.07, 23.127], [-2.593, 4.026, 22.787], [-6.217, 5.489, 22.301], [-0.981, 8.029, 23.817], [-4.837, 9.837, 22.196]]}, "structure_relaxed_in_r2scan": {"lattice_angstrom": [[4.012, 8.024, 0.0], [-8.024, 4.012, 0.0], [0.896, 1.389, 39.816]], "species": ["Ga", "Ga", "Ga", "Ga", "Ga", "Ga", "Ga", "Ga", "Ga", "P", "Ga", "Ga", "Ga", "Ga", "Ga", "P", "P", "P", "P", "P", "In", "In", "In", "In", "In", "P", "P", "P", "P", "P", "Al", "Al", "Al", "Al", "Al", "P", "P", "P", "P", "P", "In", "In", "In", "In", "In", "P", "P", "P", "P", "P", "Al", "Al", "Al", "Al", "Al", "P", "P", "P", "P", "P", "In", "In", "In", "In", "In", "P", "P", "P", "P", "P", "Al", "Al", "Al", "Al", "Al", "P", "P", "P", "P", "P", "In", "In", "In", "In", "In", "P", "P", "P", "P", "P", "Al", "Al", "Al", "Al", "Al", "P", "P", "P", "P", "P", "Ga", "Ga", "Ga", "Ga", "Ga", "P", "Ga", "Ga", "Ga", "Ga", "Ga", "Ga", "Ga", "Ga", "Ga", "Ga", "Ga", "Ga", "Ga", "Ga", "Ga", "Ga", "Ga", "Ga", "Ga", "Ga", "Ga", "Ga", "Ga", "Ga", "Ga", "Ga", "Ga", "Ga", "Ga", "Ga", "Ga", "Ga", "Ga", "Ga", "Ga", "Ga", "Ga", "Ga", "Ga", "Ga", "Ga", "Ga"], "cartesian_positions_angstrom": [[-2.252, 10.476, -15.435], [-5.973, 4.987, -15.212], [2.035, 8.724, -15.6], [-1.875, 3.923, -14.912], [2.098, 5.942, -15.429], [-0.036, 6.064, -14.224], [0.083, 10.048, -14.4], [-0.119, 1.968, -14.215], [-3.874, 6.03, -14.294], [-4.051, 10.02, -14.006], [-0.02, 4.021, -12.688], [-0.03, 8.038, -12.714], [-3.974, 8.01, -12.775], [-3.96, 4.043, -12.71], [3.978, 7.964, -12.685], [-5.994, 8.016, -11.448], [-6.004, 3.988, -11.43], [1.972, 8.041, -11.387], [-1.999, 3.997, -11.334], [-2.017, 8.056, -11.39], [2.006, 6.002, -9.862], [-6.013, 6.014, -9.88], [-2.007, 1.992, -9.795], [-2.015, 10.042, -9.824], [-2.004, 6.042, -9.834], [-4.022, 6.021, -8.293], [0.025, 2.0, -8.285], [-4.026, 10.034, -8.282], [0.007, 6.018, -8.288], [-4.023, 2.003, -8.265], [-4.019, 8.023, -6.993], [-0.001, 8.018, -6.982], [-4.009, 12.036, -6.985], [0.003, 4.011, -6.994], [-4.012, 4.018, -6.988], [-6.016, 4.011, -5.688], [2.004, 4.013, -5.689], [2.008, 8.026, -5.689], [-2.004, 4.012, -5.694], [-2.012, 8.021, -5.692], [-2.006, 10.03, -4.14], [-6.018, 6.018, -4.14], [2.006, 6.018, -4.14], [-2.006, 2.006, -4.14], [-2.006, 6.018, -4.14], [0.0, 10.03, -2.588], [-4.012, 6.018, -2.588], [-4.012, 10.03, -2.588], [0.0, 2.006, -2.588], [0.0, 6.018, -2.588], [-4.012, 4.012, -1.294], [-4.012, 8.024, -1.294], [0.0, 0.0, -1.294], [0.0, 4.012, -1.294], [0.0, 8.024, -1.294], [-6.018, 4.012, 0.0], [2.006, 4.012, 0.0], [2.006, 8.024, 0.0], [-2.006, 4.012, 0.0], [-2.006, 8.024, 0.0], [-2.006, 10.03, 1.552], [-6.018, 6.018, 1.552], [2.006, 6.018, 1.552], [-2.006, 2.006, 1.552], [-2.006, 6.018, 1.552], [0.0, 10.03, 3.104], [-4.012, 6.018, 3.104], [-4.012, 10.03, 3.104], [0.0, 2.006, 3.104], [0.0, 6.018, 3.104], [-4.012, 4.012, 4.398], [-4.012, 8.024, 4.398], [0.0, 0.0, 4.398], [0.0, 4.012, 4.398], [0.0, 8.024, 4.398], [-6.015, 4.024, 5.695], [2.008, 4.019, 5.698], [2.008, 8.02, 5.692], [-2.001, 4.02, 5.694], [-2.004, 8.028, 5.698], [-1.981, 2.008, 7.229], [-1.996, 10.041, 7.241], [-6.0, 6.029, 7.251], [-1.986, 6.024, 7.25], [2.01, 6.022, 7.253], [0.027, 10.026, 8.769], [-3.991, 6.041, 8.8], [-4.002, 10.072, 8.797], [0.013, 2.021, 8.803], [0.013, 6.016, 8.822], [-3.989, 4.005, 10.048], [0.024, 8.039, 10.091], [-3.967, 8.068, 10.076], [0.021, 0.035, 10.112], [0.014, 4.007, 10.117], [-1.971, 8.097, 11.39], [-5.965, 3.977, 11.388], [2.022, 8.048, 11.443], [-2.027, 4.031, 11.421], [-5.968, 8.049, 11.394], [-2.082, 6.093, 12.677], [-5.779, 6.003, 12.578], [-1.968, 10.046, 12.847], [-2.225, 2.036, 12.723], [2.004, 6.025, 12.784], [-0.049, 6.026, 13.923], [-4.032, 10.053, 14.315], [-0.13, 9.995, 14.574], [-3.806, 6.294, 14.498], [-6.614, 6.038, 14.837], [-1.442, 2.133, 15.11], [0.187, 4.2, 15.319], [-0.134, 7.725, 15.553], [-3.541, 4.18, 15.772], [-5.189, 8.139, 15.744], [-7.962, 4.059, 15.822], [-2.456, 7.33, 16.564], [0.979, 4.935, 17.695], [-5.207, 2.597, 17.014], [-1.589, 1.229, 17.571], [-5.532, 5.295, 17.057], [-1.472, 3.874, 17.296], [-3.538, 9.648, 17.098], [0.628, 7.41, 17.982], [-3.211, 5.521, 18.485], [0.047, 2.654, 19.139], [-1.736, 7.822, 19.104], [3.307, 5.905, 19.455], [-0.856, 5.393, 19.743], [-5.46, 7.229, 18.758], [-3.789, 1.859, 18.96], [-7.387, 4.087, 18.408], [-4.129, 4.23, 20.548], [-0.667, 3.24, 21.466], [-2.707, 8.854, 21.175], [1.403, 7.191, 20.596], [-6.616, 3.384, 20.694], [-2.884, 1.685, 21.302], [-4.802, 7.182, 21.25], [-0.176, 5.932, 22.219], [-4.964, 2.096, 22.677], [-0.682, 0.442, 22.065], [-2.924, 6.585, 22.892], [1.211, 3.873, 23.099], [-2.73, 3.991, 22.834], [-6.245, 5.345, 22.374], [-0.951, 7.894, 23.881], [-5.072, 9.698, 22.403]]}}], "notes_on_the_results": {"notes": ["in cells 1 and 2 the two interfaces together are rich in the semiconductor's anions, as the search could choose among a face's endings and add atoms; a real contact with fewer to draw on could have another barrier", "the search could add or remove atoms at the chemical potentials given, as if from a reservoir, and the interface energy includes what that gained; had the two crystals been their only source, with pure elements left over or the alloy's proportions shifted, the same cells would give 0.69 J/m², or less if those elements reacted in turn", "in cell 2 the thin contact has sheared, changed its structure or lost its order, as most atoms in its middle have left its crystal's sites, and the interface energy includes what that gained", "along (001) this ordered alloy is a stack of pure planes, and the search tried only three of each face's four endings, so which parent compound's layer meets the contact, and a surplus of up to a plane, may come from that limit or from only a slight preference"]}, "run_times": ["structure search with the learned potential PET-MAD, 2 runs (148 to 149 atoms): 706 to 946 s each on 16 vCPUs (AMD EPYC).", "r²SCAN relaxation in our DFT code, 2 runs (148 to 149 atoms): 155 to 357 s each on 16 vCPUs (AMD EPYC).", "r²SCAN single point in our DFT code (149 atoms): 2,895 s on 16 vCPUs (Intel Xeon).", "r²SCAN single point in our DFT code (148 atoms): 284 s on 16 vCPUs (Intel Xeon)."]}